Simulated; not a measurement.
{"formula": "Ti2Pd2InSb", "space_group": "I-42d", "property": "band gap", "method": {"name": "HSE06, without phonons or spin–orbit coupling, but for the values that name the coupling", "program": "dft", "known_error": "In our tests on nine compounds of Pd, Pt or Ir without moments, none an oxide, fluoride or chloride, HSE06 missed the measured gap by 0.3 eV on average, either way."}, "notes": ["The change that spin–orbit coupling makes to the gap is from HSE06 made self-consistent with it."], "values": {"band_gap_eV": 0.73, "gap_type": "direct", "valence_top_at": "Γ", "conduction_bottom_at": "Γ", "least_direct_gap_eV": 0.73, "band_gap_with_spin_orbit_eV": 0.71, "least_direct_gap_with_spin_orbit_eV": 0.71}, "structure": {"cell": {"a": 6.166, "c": 12.382}, "sites": [["Ti", "8c", 0, 0, 0.2454], ["Pd", "8d", 0.256, 0.25, 0.125], ["In", "4a", 0, 0, 0], ["Sb", "4b", 0, 0, 0.5]], "relaxed_in": "r²SCAN", "starting_structure": "a calculated one from the Open Quantum Materials Database"}, "ground_state": {"method": "r²SCAN", "program": "dft", "energy_above_hull_meV_per_atom": 7, "band_gap_eV": 0.55, "band_gap_with_spin_orbit_eV": 0.52, "magnetic_order": "none"}, "run_times": {"this_property": ["HSE06 single point with band energies (12 atoms, 75 k-points, bands at 5 k-points): 67 s on 16 vCPUs (AMD EPYC).", "HSE06 single point (12 atoms, 16 k-points): 17 s on 16 vCPUs (AMD EPYC).", "HSE06+SOC single point (12 atoms, 16 k-points): 85 s on 16 vCPUs (AMD EPYC).", "Together these used 45 vCPU-minutes."]}}